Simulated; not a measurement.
{"formula": "Ca(OH)Cl", "space_group": "P6_3mc", "property": "orbital make-up of the electronic states", "method": {"name": "r²SCAN, with Löwdin's projections of the states", "program": "our DFT code", "known_error": "In our tests on 61 crystals, our DFT code and VASP agreed within 0.05 eV on a centre and 1 point on a share nine times in ten, but another choice of orbitals often changes a share by 10 to 60% of itself, and typically moves a centre by 0.1 eV, or by 0.3 for an early metal's d and 0.7 for a metal's p."}, "notes": ["Our DFT code projects the states on free atoms' orbitals, made orthogonal by Löwdin's method, and our own script averages over energy, so counts and shares are approximate.", "A shell's centre is the mean energy of the middle 80% of its filled states, over all its element's atoms, and its marks are the means around their 10% and 90% points. Its count includes its share of the bonds, so a formally empty shell has one too.", "What a shell has below the lowest energy that is counted, as in the 2s bands of N, O and F, is left out, so its count can be short.", "Energies are from the valence-band top, and states are counted down to −12 eV. A shell may have gaps between its marks, so its centre is a mean and needn't be a level. Weight in a distant band can pull a mark far out, and the centre too.", "The shares of the highest filled and the lowest empty state are means over any states that are degenerate with them. Those within 0.3 eV can differ, since a flatter band nearby can outweigh that state.", "The empty d shell of Ca is projected on for the shares, and not for the counts.", "The d shell of Ca is wide enough to take in part of the neighbours' states, so its weight in the filled states can be too high.", "The remaining notes are on the crystal's structure and ground state.", "The gap in r²SCAN is typically 20 to 30% too narrow, by our tests."], "caution": "Some of these results are doubtful; see the notes after them.", "values": {"filled_shells": {"O 2p": {"electrons_per_atom": 5.2, "centre_eV": -1.59, "lower_mark_eV": -4.3, "upper_mark_eV": -0.3}, "H 1s": {"electrons_per_atom": 0.3, "centre_eV": -4.3, "lower_mark_eV": -4.4, "upper_mark_eV": -3.9}, "Cl 3p": {"electrons_per_atom": 5.8, "centre_eV": -1.07, "lower_mark_eV": -1.9, "upper_mark_eV": -0.3}}, "shares_within_0.3_eV_of_the_valence_band_top_percent": {"Cl 3p": 50, "O 2p": 45, "Ca 3d": 4, "the rest": 1}, "shares_within_0.3_eV_of_the_conduction_band_bottom_percent": {"H 1s": 7, "O 2p": 2, "Ca 3d": 1, "Cl 3p": 1, "the rest": 89}, "shares_of_the_highest_filled_state_percent": {"Cl 3p": 71, "O 2p": 27, "Ca 3d": 1, "the rest": 1}, "shares_of_the_lowest_empty_state_percent": {"H 1s": 6, "Ca 3d": 1, "O 2p": 1, "the rest": 91}}, "structure": {"cell": {"a": 3.866, "c": 9.81}, "sites": [["Ca", "2b", "1/3", "2/3", 0], ["O", "2a", 0, 0, 0.0667], ["H", "2a", 0, 0, 0.1652], ["Cl", "2b", "1/3", "2/3", 0.3164]], "relaxed_in": "r²SCAN", "starting_structure": "a calculated one from the Materials Project"}, "ground_state": {"method": "r²SCAN", "program": "our DFT code", "energy_above_hull_meV_per_atom": 0, "magnetic_order": "none"}, "notes_on_the_results": {"notes": ["The rest of the states lies in shells that aren't named, such as most elements' outer s, or in no orbital, as between the atoms. At the conduction-band bottom it is so large that the named shells are a poor description. Most metals' empty p shells aren't projected on, so their neighbours' counts and shares take in part of that weight."]}, "run_times": {"this_property": ["Our DFT code, r²SCAN single point with density of states, 2 runs (8 atoms, 192 k-points, 1,734-point k-mesh for the density of states): 21 to 22 s each on 4 vCPUs (AMD EPYC).", "Of these, the runs added for the analysis of the shells (methods run: r²SCAN) used 84 vCPU-seconds.", "Of these, the runs added for the analysis of the band edges (methods run: r²SCAN) used 88 vCPU-seconds.", "A calculation may also rest on runs that weren't added for it."]}}